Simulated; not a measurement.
{"case": "Pt in place of Ti at the interface of TiN(001) on InP(001)", "method": "The results below are calculated by density functional theory, and not measured. Each follows the name of its functional. The learned potential PET-MAD relaxed 58 starting structures. From its lowest, undistorted sites and displacements of the best, r²SCAN in our DFT code (PAW, 500 eV, Gaussian smearing of 0.1 eV) relaxed 10 to 0.02 eV/Å on a shifted 3×3 k-mesh, and gave the listed sites' values on 5×5. The slab has a dipole correction. Its two ends are held, at the distance that PET-MAD's relaxation or else the clean cell gave, unless r²SCAN's stress across it was over 0.3 GPa and so reset that. HSE06, also in our DFT code, ran on the whole cell at r²SCAN's structures. Its value is its difference from r²SCAN on 2×2, added to r²SCAN's. Taking that on 2×2 with another shift instead moves the energies and shifts that are given by up to 0.07 eV. For 2 of HSE06's sites our DFT code warned that a state with a gap or unpaired electrons might lie lower, which wasn't pursued. Band edges are the bulk crystal's in the same functional, placed in the cell by the potential at its atoms. For the lower density, only each region's lowest site, and any undistorted rival of a distorted one, were relaxed again by r²SCAN in a wider cell, with spin where they had it and values on 3×3. The meshes leave a change of under about 0.03 eV between the densities unresolved. A site has spin only where a moment is given. Nothing has spin–orbit coupling.", "check_against_measurements": "Too few measurements were found to check this method on compounds: r²SCAN missed 5 measured shifts of the barrier, all but one by hydrogen at an unknown density, by 0.06 eV (root mean square), against 0.14 eV for guessing no change. At contacts on Si and Ge the same method failed its checks of both segregation energies and shifts. No measurement tested a segregation or partition energy at a contact on a compound, which site is lowest, the barriers themselves, or any value in HSE06 or at the lower density.", "numerical_checks": "In 24 cases at contacts, r²SCAN single points in VASP came within 0.08 eV of our DFT code's for one segregation energy each and any shift, and a finer k-mesh moved those by up to 0.04 eV. A longer search found no lower site for that energy but for a form of Se in Si that only a dense sheet can take. A slab thinner by a fifth moved four dopants' energies at one contact by up to 0.07 eV from the semiconductor's interior and 0.13 eV from the metal's.", "limits": "This is one ordered interface at 0 K, with one dopant atom in each cell. It has no steps, dislocations, vacancies, clusters or second phases, which can dominate a real sample, and nothing tests whether so much of the dopant would dissolve.", "interface": "Calculated figures here are r²SCAN's, unless another method is named. TiN (rock salt, space group Fm-3m, with a = 4.23 Å before straining) is laid with its (001) face on InP(001), and its [1 0 0] direction along the semiconductor's [1 1 0]. The semiconductor has r²SCAN's own lattice, and the contact is strained to fit it, by −1.3% both along that direction and across it. That leaves it under a mean compression of 6.7 GPa, which a relaxed film lacks. That stress raises a dopant's energy inside the contact by about 0.21 eV for each 5 Å³ that it adds, and does the opposite for one that shrinks the crystal. This orientation was picked because it fits a small cell, and needn't be the one in which a real film grows. The InP ends in a plane of 4 P, with 2 bonds between those atoms. The next plane has 8 Ti and 8 N, and the one over it 8 Ti and 8 N. The bonds from the semiconductor to the contact, up to 1.2 times the sum of the covalent radii, are 4 P–Ti of 2.72 Å. The slab has 30 Å of the semiconductor under 15 Å of the contact. The contact's far face is held on the strained crystal's sites, and is bare. Hydrogen closes 6 of the 8 bonds of the semiconductor's far face, and lone pairs fill the rest. The learned potential PET-MAD searched over where each crystal ends and how the two lie, and r²SCAN relaxed 3 of its lowest structures. The lowest of those was taken, with chemical potentials in the middle of their range. Short anneals with that potential then found no lower arrangement of the same atoms. The search may have missed a lower structure, and kept only abrupt ones, so any mixing or further reaction of the two crystals is left out. The structure wasn't compared with a measured one.", "definitions": "The segregation energy is that of the cell with Pt on the lowest site found at the interface, less that with it on the lowest found in one side's interior, both in place of Ti. It is negative where the dopant prefers the interface, which reaches from about 3.3 Å under the boundary to 4.5 Å over it. The boundary is the height at which InP, below, meets TiN. The energies in sites count from that lowest site at the interface. Every cell is neutral and has one dopant, so in an interior too the dopants form a sheet. Its carriers can pass to the other side, 1 to 2 nm away, so that reference isn't a bulk crystal's at a set Fermi level. The shift is the doped cell's barrier for electrons less the clean cell's, from the electrostatic potential at the deep atoms of each side, so that it includes any band bending in the first 1 to 2 nm. The barrier for holes changes by as much the other way. A barrier lies between the Fermi level and a band edge of bulk InP, and is negative where the Fermi level is in that band. It wasn't tried in place of P, In or N or as an interstitial, where it may lie lower.", "warnings": ["HSE06 had a coarse k-mesh here, on which other contacts' shifts were up to about 0.1 eV off.", "Some of these results are doubtful; see the notes after them."], "dopant_density_in_1e14_per_cm2": 1.43, "segregation_energy_eV": {"from the interior of TiN": {"r2SCAN": -4.22, "HSE06": -4.49}}, "electron_barrier_shift_eV": {"r2SCAN": -0.22, "HSE06": -0.24}, "lowest_site_at_the_interface": {"relaxed_in": "r2SCAN", "place": "the interface", "sort": "in place of Ti", "height_over_the_boundary_A": -0.6, "neighbours": "1 N at 2.09 Å, 2 P at 2.36 Å and 1 In at 2.55 Å", "replaces_atom": 97, "moved_off_that_site_A": 2.7}, "barriers_eV": {"r2SCAN": {"clean": {"for electrons": 0.03, "for holes": 1.0}, "doped": {"for electrons": -0.19, "for holes": 1.22}}, "HSE06": {"clean": {"for electrons": 0.01, "for holes": 1.34}, "doped": {"for electrons": -0.23, "for holes": 1.58}}}, "at_a_lower_density_in_r2SCAN": {"dopant_density_in_1e14_per_cm2": 0.72, "segregation_energy_eV": {"from the interior of TiN": -4.25}, "electron_barrier_shift_eV": -0.13, "neighbours_at_the_interface": "1 N at 2.07 Å, 2 P at 2.35 Å and 1 In at 2.55 Å"}, "sites": [{"relaxed_in": "r2SCAN", "place": "the interface", "sort": "in place of Ti", "height_over_the_boundary_A": -0.6, "neighbours": "1 N at 2.09 Å, 2 P at 2.36 Å and 1 In at 2.55 Å", "replaces_atom": 97, "moved_off_that_site_A": 2.7, "counts_as_the_interface": true, "energy_eV": {"r2SCAN": 0.0, "HSE06": 0.0}, "electron_barrier_shift_eV": {"r2SCAN": -0.22, "HSE06": -0.24}}, {"relaxed_in": "r2SCAN", "place": "the first atomic layer of TiN", "sort": "in place of Ti", "height_over_the_boundary_A": 1.0, "neighbours": "4 N at 2.13 to 2.14 Å", "replaces_atom": 97, "moved_off_that_site_A": 0.4, "counts_as_the_interface": true, "energy_eV": {"r2SCAN": 2.14}, "electron_barrier_shift_eV": {"r2SCAN": 0.21}}, {"relaxed_in": "r2SCAN", "place": "the interior of TiN", "sort": "in place of Ti", "height_over_the_boundary_A": 7.6, "neighbours": "6 N at 2.11 to 2.47 Å", "replaces_atom": 139, "counts_as_the_interface": false, "energy_eV": {"r2SCAN": 4.22, "HSE06": 4.49}}, {"relaxed_in": "r2SCAN", "place": "the interior of TiN", "sort": "in place of Ti", "height_over_the_boundary_A": 9.8, "neighbours": "6 N at 2.13 to 2.45 Å", "replaces_atom": 191, "counts_as_the_interface": false, "energy_eV": {"r2SCAN": 4.23}}], "change_in_an_electrons_potential_energy": {"about": "In r²SCAN, with the dopant on that lowest site: the median over the other atoms in slices of 4 Å, against the deep atoms of InP.", "height_over_the_boundary_A": [-30, -26, -22, -18, -14, -10, -6, -2, 2, 7, 11, 14, 16], "eV": [0.0, 0.0, 0.0, 0.0, 0.0, 0.0, -0.01, 0.05, 0.22, 0.22, 0.22, 0.22, 0.22]}, "structures": {"about": "Cartesian positions in Å, both relaxed in r²SCAN. The doped one has the lowest site at the interface, and began from PET-MAD's relaxed structure. Atoms count from 1.", "cell": [[8.3535, 0.0, 0.0], [0.0, 8.3535, 0.0], [0.0, 0.0, 65.8596]], "boundary_z": 40.65, "held_atoms": [1, 2, 8, 9, 15, 16, 22, 23, 29, 30, 31, 32, 33, 34, 145, 146, 147, 148, 155, 156, 157, 158, 165, 166, 167, 168, 175, 176, 177, 178, 185, 186, 187, 188, 195, 196, 197, 198, 205, 206, 207, 208, 215, 216, 217, 218], "clean": ["P 4.174 6.381 10.117", "In 6.075 2.079 11.393", "P 6.262 4.171 12.862", "In 8.351 0.025 14.343", "P 8.351 2.088 15.839", "In 2.075 6.264 17.294", "P 2.087 -0.002 18.771", "P 4.174 1.963 9.732", "In 6.450 6.255 11.393", "P 6.265 8.347 12.862", "In 8.351 4.152 14.342", "P 8.351 6.265 15.800", "In 2.099 2.087 17.294", "P 2.087 4.175 18.771", "P 8.352 6.139 9.732", "In 2.273 2.078 11.394", "P 2.088 4.170 12.864", "In 4.176 8.329 14.342", "P 4.177 2.088 15.800", "In 6.276 6.264 17.299", "P 6.264 -0.002 18.777", "P 8.351 2.204 10.117", "In 1.899 6.255 11.394", "P 2.085 8.347 12.864", "In 4.176 4.201 14.343", "P 4.177 6.265 15.839", "In 6.251 2.087 17.299", "P 6.264 4.175 18.777", "H 4.173 7.612 9.420", "H 4.173 5.519 9.000", "H 4.173 3.367 9.510", "H 8.352 7.543 9.510", "H 8.351 3.434 9.419", "H 8.352 1.342 9.001", "In 4.173 4.178 20.251", "P 4.170 6.263 21.732", "In 6.263 2.085 23.196", "P 6.265 4.173 24.669", "In 8.339 8.350 26.161", "P 8.329 2.084 27.639", "In 2.089 6.260 29.069", "P 2.089 8.348 30.529", "In 4.115 4.171 32.071", "In 4.173 8.348 20.251", "P 4.170 2.086 21.726", "In 6.266 6.262 23.196", "P 6.265 8.350 24.669", "In 8.339 4.172 26.162", "P 8.329 6.261 27.639", "In 2.089 2.083 29.069", "P 2.089 4.172 30.529", "In 4.114 8.348 32.071", "In 0.002 4.171 20.251", "P 0.005 6.263 21.726", "In 2.090 2.085 23.217", "P 2.088 4.173 24.699", "In 4.191 8.349 26.162", "P 4.203 2.084 27.639", "In 6.266 6.260 29.163", "P 6.266 8.348 30.659", "In 0.064 4.171 32.071", "In 0.002 0.001 20.252", "P 0.005 2.086 21.732", "In 2.086 6.262 23.217", "P 2.088 8.350 24.699", "In 4.191 4.173 26.162", "P 4.203 6.261 27.639", "In 6.266 2.083 29.163", "P 6.266 4.172 30.659", "In 0.064 8.348 32.071", "P 4.071 6.259 33.548", "In 6.266 2.082 34.821", "P 6.267 4.170 36.215", "In 8.111 8.346 37.955", "P 7.418 2.081 39.346", "P 4.071 2.082 33.548", "In 6.266 6.258 34.821", "P 6.267 8.347 36.215", "In 8.111 4.169 37.955", "P 7.418 6.257 39.346", "P 0.109 6.259 33.548", "In 2.090 2.082 35.213", "P 2.090 4.170 36.780", "In 4.423 8.346 37.955", "P 5.118 2.081 39.346", "P 0.109 2.082 33.548", "In 2.090 6.259 35.214", "P 2.090 8.347 36.780", "In 4.423 4.169 37.955", "P 5.118 6.258 39.346", "Ti 8.313 6.255 41.916", "N 4.185 4.167 41.947", "Ti 6.270 6.255 44.103", "N 2.093 4.167 44.050", "Ti 4.175 6.255 46.222", "N 0.006 4.167 46.224", "Ti 6.270 4.167 42.091", "N 2.093 2.079 41.885", "Ti 4.173 4.167 44.078", "N 0.007 2.078 44.064", "Ti 2.093 4.167 46.156", "N 6.270 2.078 46.239", "Ti 8.313 2.078 41.916", "N 4.185 8.344 41.947", "Ti 6.270 2.078 44.103", "N 2.093 8.344 44.050", "Ti 4.175 2.078 46.222", "N 0.006 8.343 46.224", "Ti 6.270 8.344 42.091", "N 2.093 6.255 41.885", "Ti 4.173 8.343 44.077", "N 0.007 6.255 44.064", "Ti 2.093 8.343 46.156", "N 6.270 6.255 46.239", "Ti 4.226 6.255 41.916", "N 0.002 4.167 41.947", "Ti 2.093 6.255 44.060", "N 6.270 4.167 44.089", "Ti 0.011 6.255 46.222", "N 4.181 4.167 46.224", "Ti 2.093 4.167 42.051", "N 6.270 2.078 42.070", "Ti 0.013 4.167 44.077", "N 4.179 2.078 44.064", "Ti 6.270 4.167 46.182", "N 2.093 2.078 46.213", "Ti 4.226 2.079 41.916", "N 0.002 8.344 41.947", "Ti 2.093 2.078 44.060", "N 6.270 8.343 44.089", "Ti 0.011 2.078 46.222", "N 4.181 8.343 46.224", "Ti 2.093 8.344 42.051", "N 6.270 6.255 42.070", "Ti 0.013 8.343 44.077", "N 4.179 6.255 44.064", "Ti 6.270 8.343 46.182", "N 2.093 6.255 46.213", "Ti 2.093 6.255 48.366", "N 6.270 4.166 48.328", "Ti 0.006 6.255 50.436", "N 4.181 4.166 50.484", "Ti 6.270 6.254 52.596", "N 2.093 4.166 52.601", "Ti 4.182 6.254 54.732", "N 0.005 4.166 54.732", "Ti 2.093 6.254 56.860", "N 6.270 4.166 56.860", "Ti 0.005 4.166 48.367", "N 4.180 2.078 48.330", "Ti 6.270 4.166 50.463", "N 2.093 2.078 50.483", "Ti 4.181 4.166 52.593", "N 0.005 2.078 52.595", "Ti 2.093 4.166 54.732", "N 6.270 2.078 54.732", "Ti 0.005 4.166 56.860", "N 4.181 2.078 56.860", "Ti 2.093 2.078 48.366", "N 6.270 8.343 48.328", "Ti 0.006 2.078 50.436", "N 4.181 8.343 50.484", "Ti 6.270 2.078 52.596", "N 2.093 8.343 52.601", "Ti 4.182 2.078 54.732", "N 0.005 8.343 54.732", "Ti 2.093 2.078 56.860", "N 6.270 8.343 56.860", "Ti 0.005 8.343 48.367", "N 4.180 6.255 48.330", "Ti 6.270 8.343 50.463", "N 2.093 6.255 50.483", "Ti 4.181 8.343 52.593", "N 0.005 6.255 52.595", "Ti 2.093 8.343 54.732", "N 6.270 6.254 54.732", "Ti 0.005 8.343 56.860", "N 4.181 6.254 56.860", "Ti 6.270 6.255 48.368", "N 2.093 4.166 48.315", "Ti 4.181 6.255 50.436", "N 0.005 4.166 50.484", "Ti 2.093 6.254 52.592", "N 6.270 4.166 52.600", "Ti 0.005 6.254 54.732", "N 4.182 4.166 54.732", "Ti 6.270 6.254 56.860", "N 2.093 4.166 56.860", "Ti 4.182 4.166 48.367", "N 0.006 2.078 48.330", "Ti 2.093 4.166 50.462", "N 6.270 2.078 50.488", "Ti 0.005 4.166 52.593", "N 4.181 2.078 52.595", "Ti 6.270 4.166 54.732", "N 2.093 2.078 54.732", "Ti 4.181 4.166 56.860", "N 0.005 2.078 56.860", "Ti 6.270 2.078 48.368", "N 2.093 8.343 48.315", "Ti 4.181 2.078 50.436", "N 0.005 8.343 50.484", "Ti 2.093 2.078 52.592", "N 6.270 8.343 52.600", "Ti 0.005 2.078 54.732", "N 4.182 8.343 54.732", "Ti 6.270 2.078 56.860", "N 2.093 8.343 56.860", "Ti 4.182 8.343 48.367", "N 0.006 6.255 48.330", "Ti 2.093 8.343 50.462", "N 6.270 6.255 50.488", "Ti 0.005 8.343 52.593", "N 4.181 6.255 52.595", "Ti 6.270 8.343 54.732", "N 2.093 6.254 54.732", "Ti 4.181 8.343 56.860", "N 0.005 6.254 56.860"], "doped": ["P 4.174 6.381 9.928", "In 6.075 2.079 11.205", "P 6.274 4.170 12.674", "In 8.365 0.024 14.154", "P 8.374 2.087 15.650", "In 2.099 6.262 17.106", "P 2.121 -0.003 18.582", "P 4.174 1.963 9.544", "In 6.450 6.255 11.204", "P 6.277 8.348 12.673", "In 8.366 4.151 14.154", "P 8.374 6.264 15.611", "In 2.124 2.086 17.106", "P 2.122 4.174 18.583", "P 8.352 6.139 9.544", "In 2.273 2.078 11.206", "P 2.101 4.171 12.675", "In 4.190 8.328 14.154", "P 4.200 2.087 15.611", "In 6.302 6.262 17.110", "P 6.299 -0.003 18.588", "P 8.351 2.204 9.928", "In 1.899 6.255 11.206", "P 2.097 8.346 12.676", "In 4.190 4.201 14.154", "P 4.200 6.264 15.651", "In 6.277 2.086 17.110", "P 6.299 4.174 18.589", "H 4.173 7.612 9.232", "H 4.173 5.519 8.812", "H 4.173 3.367 9.322", "H 8.352 7.543 9.322", "H 8.351 3.434 9.231", "H 8.352 1.342 8.813", "In 4.209 4.176 20.063", "P 4.218 6.262 21.542", "In 6.310 2.083 23.009", "P 6.322 4.172 24.481", "In 8.401 8.349 25.973", "P 8.404 2.087 27.446", "In 2.157 6.255 28.888", "P 2.167 8.348 30.343", "In 4.204 4.171 31.885", "In 4.210 8.347 20.061", "P 4.218 2.084 21.537", "In 6.313 6.262 23.009", "P 6.321 8.349 24.485", "In 8.403 4.172 25.966", "P 8.403 6.257 27.445", "In 2.157 2.088 28.889", "P 2.162 4.172 30.360", "In 4.219 8.348 31.848", "In 0.038 4.170 20.064", "P 0.050 6.262 21.539", "In 2.139 2.083 23.027", "P 2.149 4.173 24.505", "In 4.248 8.348 25.979", "P 4.269 2.086 27.454", "In 6.343 6.255 28.966", "P 6.365 8.349 30.448", "In 0.135 4.171 31.906", "In 0.038 0.000 20.063", "P 0.050 2.084 21.544", "In 2.136 6.262 23.027", "P 2.148 8.349 24.510", "In 4.249 4.173 25.974", "P 4.269 6.258 27.455", "In 6.343 2.089 28.966", "P 6.350 4.172 30.470", "In 0.143 8.348 31.890", "P 4.188 6.278 33.338", "In 6.350 2.056 34.668", "P 6.340 4.171 36.048", "In 8.182 8.345 37.806", "P 7.382 1.966 39.386", "P 4.187 2.065 33.338", "In 6.351 6.285 34.668", "P 6.292 8.348 36.113", "In 8.378 4.171 37.489", "P 7.381 6.375 39.388", "P 0.189 6.267 33.380", "In 2.214 2.049 34.995", "P 2.351 4.171 36.483", "In 4.453 8.346 37.895", "P 5.104 2.059 39.322", "P 0.188 2.075 33.380", "In 2.215 6.293 34.994", "P 2.162 8.347 36.612", "In 4.592 4.169 37.915", "P 5.105 6.280 39.322", "Ti 8.243 6.240 41.883", "N 4.092 4.167 41.995", "Ti 6.272 6.185 44.072", "N 2.084 4.168 44.039", "Ti 4.175 6.251 46.197", "N -0.002 4.167 46.206", "Pt 7.956 4.169 40.002", "N 2.083 2.085 41.896", "Ti 4.239 4.167 44.047", "N -0.003 2.080 44.060", "Ti 2.085 4.168 46.170", "N 6.265 2.079 46.229", "Ti 8.247 2.094 41.879", "N 4.191 8.344 41.946", "Ti 6.272 2.150 44.070", "N 2.091 8.344 44.041", "Ti 4.175 2.084 46.198", "N -0.001 8.344 46.222", "Ti 6.259 8.346 42.070", "N 2.084 6.249 41.897", "Ti 4.180 8.345 44.074", "N -0.003 6.255 44.060", "Ti 2.091 8.344 46.135", "N 6.265 6.256 46.228", "Ti 4.259 6.199 41.941", "N 0.031 4.168 42.044", "Ti 2.076 6.254 44.062", "N 6.261 4.168 44.182", "Ti 0.001 6.254 46.235", "N 4.176 4.167 46.213", "Ti 2.101 4.170 42.035", "N 6.257 2.001 42.106", "Ti -0.069 4.167 44.044", "N 4.178 2.084 44.047", "Ti 6.264 4.167 46.286", "N 2.087 2.081 46.213", "Ti 4.254 2.137 41.941", "N 0.003 8.344 42.006", "Ti 2.075 2.082 44.062", "N 6.264 8.345 44.084", "Ti 0.001 2.081 46.236", "N 4.179 8.344 46.220", "Ti 2.100 8.342 42.055", "N 6.255 6.332 42.106", "Ti 0.004 8.346 44.087", "N 4.177 6.251 44.048", "Ti 6.263 8.345 46.204", "N 2.088 6.253 46.213", "Ti 2.093 6.259 48.353", "N 6.266 4.167 48.366", "Ti 0.005 6.258 50.452", "N 4.177 4.167 50.481", "Ti 6.269 6.254 52.602", "N 2.092 4.167 52.601", "Ti 4.182 6.254 54.732", "N 0.005 4.166 54.732", "Ti 2.093 6.254 56.860", "N 6.270 4.166 56.860", "Ti 0.006 4.168 48.346", "N 4.178 2.081 48.332", "Ti 6.267 4.167 50.452", "N 2.091 2.078 50.473", "Ti 4.182 4.167 52.596", "N 0.004 2.078 52.597", "Ti 2.093 4.166 54.732", "N 6.270 2.078 54.732", "Ti 0.005 4.166 56.860", "N 4.181 2.078 56.860", "Ti 2.093 2.076 48.353", "N 6.266 8.344 48.335", "Ti 0.005 2.076 50.451", "N 4.178 8.344 50.476", "Ti 6.269 2.080 52.602", "N 2.092 8.343 52.604", "Ti 4.182 2.078 54.732", "N 0.005 8.343 54.732", "Ti 2.093 2.078 56.860", "N 6.270 8.343 56.860", "Ti 0.004 8.344 48.344", "N 4.177 6.254 48.332", "Ti 6.266 8.344 50.462", "N 2.091 6.256 50.473", "Ti 4.181 8.343 52.589", "N 0.004 6.255 52.597", "Ti 2.093 8.343 54.732", "N 6.270 6.254 54.732", "Ti 0.005 8.343 56.860", "N 4.181 6.254 56.860", "Ti 6.262 6.259 48.357", "N 2.088 4.167 48.321", "Ti 4.177 6.259 50.458", "N 0.004 4.167 50.484", "Ti 2.091 6.255 52.587", "N 6.268 4.167 52.600", "Ti 0.005 6.254 54.732", "N 4.182 4.166 54.732", "Ti 6.270 6.254 56.860", "N 2.093 4.166 56.860", "Ti 4.172 4.168 48.355", "N 0.001 2.081 48.342", "Ti 2.090 4.167 50.466", "N 6.267 2.078 50.487", "Ti 0.002 4.167 52.606", "N 4.180 2.078 52.599", "Ti 6.270 4.166 54.732", "N 2.093 2.078 54.732", "Ti 4.181 4.166 56.860", "N 0.005 2.078 56.860", "Ti 6.262 2.076 48.358", "N 2.089 8.344 48.317", "Ti 4.177 2.075 50.458", "N 0.003 8.344 50.479", "Ti 2.091 2.079 52.587", "N 6.268 8.343 52.601", "Ti 0.005 2.078 54.732", "N 4.182 8.343 54.732", "Ti 6.270 2.078 56.860", "N 2.093 8.343 56.860", "Ti 4.174 8.344 48.356", "N 0.001 6.254 48.343", "Ti 2.090 8.344 50.474", "N 6.267 6.256 50.487", "Ti 0.003 8.344 52.600", "N 4.180 6.255 52.599", "Ti 6.270 8.343 54.732", "N 2.093 6.254 54.732", "Ti 4.181 8.343 56.860", "N 0.005 6.254 56.860"]}, "notes_on_the_results": {"warnings": ["In r²SCAN the Fermi level of the clean and doped cells lies at or past a band edge of InP. Carriers then limit the shift, which depends on the method's gap and the slab's thickness.", "In HSE06 the Fermi level of the clean and doped cells lies at or past a band edge of InP. Carriers then limit the shift, which depends on the method's gap and the slab's thickness.", "In r²SCAN the fit leaves TiN under a mean pressure of 6.7 GPa, which can move a misfitting dopant's energy there by tenths of an eV from a relaxed film's."]}, "run_times": ["r²SCAN relaxation in our DFT code, 11 runs (218 atoms): 719 to 2,727 s each on 16 vCPUs (AMD EPYC).", "search of the dopant's sites with the learned potential PET-MAD (218 atoms): 320 s on 16 vCPUs (Intel Xeon).", "r²SCAN single point in our DFT code, 5 runs (218 atoms): 507 to 787 s each on 32 vCPUs (AMD EPYC).", "HSE06 single point in our DFT code, 6 runs (218 atoms): 388 to 701 s each on 32 vCPUs (AMD EPYC).", "r²SCAN single point in our DFT code, 6 runs (218 atoms): 193 to 351 s each on 16 vCPUs (AMD EPYC, Intel Xeon).", "r²SCAN relaxation in our DFT code, 3 runs (436 atoms): 880 to 1,582 s each on 32 vCPUs (AMD EPYC).", "r²SCAN single point in our DFT code, 3 runs (436 atoms): 557 to 1,027 s each on 60 vCPUs (AMD EPYC, Intel Xeon).", "run in our DFT code that needed a larger machine, 2 runs (436 atoms): 822 to 1,003 s each on 60 vCPUs (Intel Xeon).", "r²SCAN band edges of a bulk crystal in our DFT code, 2 runs (2 atoms): 6 to 7 s each on 16 vCPUs (AMD EPYC).", "HSE06 band edges of a bulk crystal in our DFT code (2 atoms): 11 s on 16 vCPUs (AMD EPYC)."]}